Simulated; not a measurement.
{"material": "amorphous Ge₃₇Sb₁₄Te₄₉", "nominal_atomic_percent": {"Ge": 37.0, "Sb": 14.0, "Te": 49.0}, "how_its_cells_were_made": "A learned potential (a NEP) cooled 6 melts of about 100 atoms (starting temperature 1200 K) at 0.7 to 2.1 K/ps, under 0.3 GPa, and another, PET-MAD, annealed them. VASP, in r²SCAN+rVV10 without spin, then relaxed each glass's atoms and volume at 0 K. The melts were cooled under a load, which was chosen to bring six trial glasses near their measured densities. So fast a quench leaves more disorder than a real glass has, and the composition may really crystallise or unmix.", "cell": "Number 3 of 6. One cell's values scatter about the glass's.", "atoms_in_the_cell": {"Ge": 37, "Sb": 14, "Te": 49}, "structure": {"method": "A learned potential's quench, last relaxed in r²SCAN+rVV10 by our DFT code.", "cubic_cell_side_angstrom": 14.617, "positions_angstrom": {"Ge": [[13.09, 10.75, 13.92], [13.92, 9.24, 0.98], [7.7, 3.95, 4.05], [3.47, 14.0, 2.8], [4.15, 5.92, 7.35], [10.74, 9.36, 6.47], [0.55, 0.68, 5.21], [2.6, 3.38, 10.14], [13.88, 5.16, 9.08], [10.97, 4.51, 11.3], [13.36, 7.27, 12.2], [6.16, 13.02, 14.5], [1.84, 8.79, 3.71], [3.38, 0.97, 13.99], [0.4, 1.56, 7.5], [0.58, 2.23, 1.74], [11.96, 5.69, 5.47], [9.46, 11.3, 8.93], [11.28, 2.06, 4.2], [0.37, 11.31, 7.29], [11.85, 11.8, 9.37], [11.07, 2.49, 6.64], [3.87, 13.17, 6.89], [2.49, 2.78, 7.76], [7.34, 9.83, 5.76], [12.51, 7.81, 4.13], [4.98, 3.5, 10.75], [0.38, 9.32, 11.25], [4.28, 1.06, 7.48], [7.61, 2.66, 8.02], [0.36, 3.52, 12.98], [10.62, 10.87, 2.77], [8.93, 2.55, 0.89], [4.05, 5.77, 3.76], [11.76, 4.35, 3.27], [10.1, 1.13, 10.75], [2.57, 7.06, 9.1]], "Sb": [[13.51, 3.62, 6.9], [13.03, 3.93, 0.77], [5.36, 10.36, 3.99], [2.04, 4.75, 5.83], [5.96, 7.58, 11.49], [1.3, 5.53, 11.05], [3.16, 10.75, 13.42], [5.45, 4.03, 13.43], [8.23, 9.27, 0.04], [9.63, 12.23, 12.94], [0.51, 10.93, 2.73], [6.24, 9.14, 8.1], [14.39, 14.56, 9.5], [7.68, 5.89, 13.24]], "Te": [[5.35, 4.06, 2.26], [9.76, 0.67, 8.02], [5.68, 11.91, 8.68], [5.42, 0.6, 1.28], [6.22, 10.1, 12.8], [9.46, 4.55, 6.36], [4.13, 13.22, 12.45], [3.12, 9.63, 5.9], [12.82, 13.11, 7.3], [5.78, 1.14, 9.73], [13.38, 9.71, 9.09], [0.44, 7.34, 14.35], [6.08, 5.12, 8.96], [0.44, 11.8, 12.47], [3.65, 7.84, 2.09], [8.59, 3.6, 11.16], [2.3, 3.71, 0.26], [3.83, 6.34, 12.95], [8.04, 12.83, 10.4], [2.87, 9.45, 10.18], [11.43, 1.73, 0.25], [5.94, 6.58, 5.48], [3.38, 11.49, 1.58], [11.58, 9.35, 12.37], [13.11, 0.25, 3.61], [8.85, 1.38, 3.4], [0.23, 6.69, 3.64], [0.43, 7.11, 7.54], [6.8, 7.12, 1.13], [6.05, 1.98, 5.83], [5.6, 13.14, 4.66], [8.83, 8.8, 9.24], [1.56, 1.41, 11.55], [1.67, 12.95, 5.17], [1.93, 12.83, 9.15], [11.36, 5.75, 13.59], [11.66, 12.47, 0.66], [9.49, 5.04, 2.18], [12.49, 2.49, 10.81], [11.47, 8.43, 1.7], [9.11, 8.2, 4.7], [9.19, 11.7, 6.32], [7.89, 11.28, 1.95], [11.82, 13.44, 11.45], [13.06, 10.28, 4.9], [11.52, 6.28, 9.45], [8.25, 14.59, 13.58], [1.22, 14.49, 0.64], [2.3, 2.26, 3.93]]}}, "density": {"method": "The volume that VASP's r²SCAN+rVV10 gave after the learned potential's quench.", "known_error": "It was about 4% under the measured density in 32 chalcogenide glasses and films.", "g_per_cm3": 5.66}, "thermal_conductivity": {"method": "Calculated by the harmonic theory of Allen and Feldman, in r²SCAN+rVV10 without spin, by our plane-wave PAW DFT code. That relaxed the cell's atoms again at its volume, to 0.003 eV/Å, and found its force constants by perturbation theory, at 300 eV and Γ. They were interpolated to 4×4×4 wavevectors. The long-ranged forces of the Born charges are left out in this cell, where the filled and empty levels at that k-point, which may be a defect's, lie within 0.5 eV, and the levels there are smeared by 0.05 eV. A mode's diffusivity sums its couplings to the others by the heat flux, and we gave that sum's delta function a Gaussian's standard deviation of 0.31 meV, which is four spacings of the lower half of the modes. The modes have Bose–Einstein statistics, and the structure is frozen at every temperature. Anharmonicity, the long free paths of sound waves, any electrons' heat and a film's interfaces are left out.", "known_error": "It usually reads low, and it failed its check on changes. For about 35 chalcogenide glasses and films at room temperature, it gave a median of about 0.75 of the measured value, and 0.6 to 1.15 for eight in ten. Most bulk selenides read about 0.7, as did Ge₂Sb₂Te₅, the best-measured film, while one laboratory's films and two Te-rich glasses mostly read high. It followed the changes among bulk Ge–Ga–Se glasses, but among like tellurides it did worse than assuming none. Other temperatures are unchecked, and many such glasses soften or crystallise below 600 K.", "at_300_k_w_per_m_k": 0.165, "along_x_y_and_z_at_300_k_w_per_m_k": [0.186, 0.14, 0.17], "by_temperature_w_per_m_k": {"100 K": 0.154, "150 K": 0.161, "200 K": 0.163, "250 K": 0.165, "300 K": 0.165, "400 K": 0.166, "500 K": 0.166, "600 K": 0.166}}, "notes_on_the_results": {"remarks": ["3 of the 6 melts showed Bragg peaks at first, and ended amorphous only when cooled again, faster."]}, "run_times": ["r²SCAN+rVV10 relaxation, perturbation theory and Allen–Feldman sums in our DFT code (100 atoms): 965 s on 16 vCPUs (AMD EPYC)."]}